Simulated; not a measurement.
{"material": "amorphous Ni₅₉Zr₃₄Cu₇", "nominal_atomic_percent": {"Cu": 7.0, "Ni": 59.0, "Zr": 34.0}, "how_its_cells_were_made": "The learned potential PET-MAD-S 1.6 cooled 6 melts of about 100 atoms (starting temperature 1800 to 2000 K) at 14 to 15 K/ps, with its pressure corrected to DFT's, to 45% of their starting temperature, and then to 300 K in a few ps. VASP, in r²SCAN at one k-point, without spin, then relaxed each glass's atoms and volume at 0 K. So fast a quench leaves more disorder than a real glass has, and the composition may really crystallise or unmix.", "cell": "Number 2 of 6. One cell's values scatter about the glass's.", "atoms_in_the_cell": {"Cu": 8, "Ni": 59, "Zr": 34}, "structure": {"method": "A learned potential's quench, relaxed in r²SCAN by VASP.", "cubic_cell_side_angstrom": 11.351, "positions_angstrom": {"Cu": [[5.16, 1.11, 0.75], [0.67, 1.4, 6.34], [0.62, 8.58, 0.0], [5.55, 3.79, 4.19], [0.21, 1.93, 11.13], [5.05, 3.95, 6.68], [3.32, 6.08, 3.48], [10.63, 5.29, 3.23]], "Ni": [[9.58, 7.58, 3.54], [6.35, 11.24, 10.05], [1.26, 10.94, 11.34], [7.97, 4.42, 8.77], [0.14, 3.02, 8.35], [4.22, 10.29, 2.97], [5.24, 3.38, 0.04], [9.09, 0.28, 2.71], [7.98, 3.0, 4.54], [5.46, 5.33, 2.18], [3.06, 0.8, 7.07], [11.02, 6.48, 5.51], [9.54, 4.59, 5.29], [6.12, 9.33, 8.73], [9.89, 5.28, 7.58], [0.05, 4.54, 0.99], [4.53, 8.77, 4.83], [1.57, 4.35, 3.51], [2.54, 8.58, 3.18], [11.28, 6.27, 10.44], [0.06, 0.72, 1.96], [2.79, 1.75, 11.15], [8.51, 0.61, 5.11], [9.05, 4.23, 1.42], [7.14, 8.17, 4.06], [1.19, 1.81, 3.92], [1.36, 2.78, 1.7], [2.4, 7.71, 8.03], [9.86, 8.47, 10.37], [4.63, 11.15, 5.24], [10.86, 0.09, 4.42], [2.9, 9.13, 0.74], [7.5, 0.05, 0.83], [6.65, 2.76, 7.92], [2.17, 6.78, 10.14], [8.61, 10.43, 9.35], [11.07, 10.16, 9.24], [3.18, 4.84, 5.49], [11.24, 8.89, 5.25], [4.87, 1.33, 3.29], [8.77, 9.3, 1.94], [9.02, 9.74, 4.44], [1.18, 9.89, 7.25], [2.43, 3.23, 7.59], [8.88, 6.45, 9.75], [7.34, 4.72, 6.27], [7.79, 0.6, 7.82], [5.64, 4.48, 9.32], [7.4, 7.37, 1.88], [5.43, 0.29, 7.8], [4.11, 5.53, 11.19], [5.39, 10.0, 0.76], [2.0, 9.41, 9.58], [9.94, 1.21, 9.21], [0.98, 5.34, 8.32], [9.34, 1.98, 0.82], [8.58, 8.45, 8.2], [4.78, 7.64, 7.18], [0.68, 7.14, 3.46]], "Zr": [[1.97, 10.66, 4.89], [7.02, 2.49, 2.16], [6.79, 6.64, 8.29], [6.73, 10.63, 3.2], [3.7, 3.55, 2.05], [7.41, 8.75, 11.01], [6.3, 1.6, 5.68], [3.26, 2.34, 5.11], [2.61, 0.45, 2.01], [1.89, 4.08, 10.47], [7.84, 5.36, 3.38], [5.51, 6.38, 5.16], [0.02, 9.5, 2.59], [6.99, 5.35, 0.09], [10.19, 2.62, 3.42], [9.94, 10.94, 0.11], [6.79, 9.66, 6.3], [9.21, 2.62, 7.04], [3.74, 9.79, 7.4], [0.64, 4.16, 5.93], [3.86, 10.88, 10.32], [2.22, 7.39, 5.6], [1.88, 6.48, 1.3], [3.57, 5.49, 8.17], [4.88, 7.87, 2.15], [1.32, 0.81, 8.93], [8.76, 7.27, 5.95], [7.51, 2.04, 10.25], [9.97, 10.64, 6.89], [11.17, 7.71, 8.13], [9.85, 6.81, 1.06], [4.36, 2.28, 9.04], [10.0, 4.04, 10.19], [4.42, 7.86, 10.18]]}}, "density": {"method": "The volume that VASP's r²SCAN gave after the learned potential's quench.", "known_error": "Against 31 measured amorphous metals it was 3% high on average, and its root-mean-square error in a change was 9%.", "g_per_cm3": 8.03}, "resistivity": {"method": "Calculated by the Kubo–Greenwood formula, in r²SCAN without spin, by our plane-wave PAW DFT code, at 500 eV on a shifted 3×3×3 mesh. The formula's delta function is broadened to a half-width of 0.1 eV at 1/e of its height. The conductivity is averaged over the axes. The structure is VASP's relaxed one, with no thermal motion, so the temperature enters only by the Fermi function. Spin–orbit coupling, localisation beyond the cell, and a real sample's impurities, voids and surfaces are left out.", "known_error": "It narrowly missed our bar on 93 measured amorphous metals with under 40% of Mn, Fe and Co. It was about 10% low on average, and the root-mean-square error of the logarithm was 26% (32% among films), against 53% for one constant. By a split made afterwards, the 71 that are based on transition metals give 21% against 28%, with 83% of clearly different pairs in the right order, where our bar is 85%. All ten that measure over 300 µΩ cm came out at 0.4 to 0.7 of that. Only one of the 93 held nitrogen, and none was a boride or phosphide of an early transition metal.", "at_300_k_microohm_cm": 171.0, "at_other_broadenings_microohm_cm": {"0.05 eV": 164.0, "0.2 eV": 165.0, "0.4 eV": 160.0}, "notes_on_the_results": {"cautions": ["Among the checked alloys that were calculated at 100 to 200 µΩ cm, one constant did as well as this method (22%), so a small difference from another such alloy may not be real."]}}, "density_of_states": {"method": "Our sums over the same levels, in r²SCAN without spin, by our plane-wave PAW DFT code, each broadened by exp(−x²/s²) with s = 0.15 eV, and counting both spins.", "known_error": "It wasn't checked against measurements. A measured Sommerfeld coefficient is larger than the bare one, by the electrons' coupling to vibrations and spins.", "at_the_fermi_level_per_ev_and_atom": 0.71}, "run_times": ["r²SCAN ground state and Kubo–Greenwood sums in our DFT code (101 atoms): 317 s on 16 vCPUs (AMD EPYC)."]}